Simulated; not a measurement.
{"formula": "CaNiGe2O6", "space_group": "C2/c", "property": "phonon spectrum", "method": {"name": "harmonic phonons by finite displacements in r²SCAN+U", "program": "The DFT code for the forces and phonopy 4.13 for the interpolation, with our own scripts for the force constants and sums", "known_error": "In our tests of r²SCAN on magnetic insulators, mostly with a U, the highest optical frequency at Γ, without any longitudinal shift, was typically 1% from the measured one and at worst 35% (17 crystals), and the entropy, which lacks the spins' part, up to 22% too low (4)."}, "notes": ["The force constants are from frozen waves at 6 distinct wavevectors, on a superlattice that is at least 10 Å across.", "The LO–TO splitting is from Born charges and ε∞ found by perturbation theory with PBEsol+U, on the crystal as relaxed in PBEsol+U, with a U of 6.2 eV on Ni, so the longitudinal modes and the highest frequency are less sure than the rest.", "The optical frequencies at Γ are without the shift of the longitudinal modes.", "The sums over the modes are given whether or not the crystal survives to each temperature, and leave out anharmonicity, thermal expansion and the spins' part.", "An instability between the calculated wavevectors could be missed, as could a weak one to a uniform strain.", "The Debye temperature is that of a Debye spectrum with the same mean frequency, and can lie far from the usual one, which rests on the sound waves.", "The dispersion's lines are in the reciprocal axes of the conventional cell, and run from Γ up to the wave that doubles the primitive cell. A point with * is interpolated, which is least sure for the lowest branches, and can make a real mode imaginary. At ζ = 0 the longitudinal modes have their shift for that direction.", "Wavevectors q are in the reciprocal axes of the conventional cell.", "The remaining notes are on the crystal's structure and ground state.", "In our tests on oxides of divalent Mn or Ni, the gap in r²SCAN with a U was mostly too narrow, by up to 1.8 eV.", "r²SCAN+U can choose the wrong magnetic order, or give one to a crystal that really has none."], "values": {"has_imaginary_modes": false, "highest_frequency_cm-1": 888, "optical_frequencies_at_gamma_cm-1": [92, 103, 127, 146, 149, 150, 158, 159, 166, 172, 188, 191, 207, 211, 230, 237, 239, 239, 253, 259, 261, 269, 281, 283, 292, 299, 306, 313, 319, 340, 347, 365, 376, 380, 387, 396, 401, 421, 433, 448, 453, 494, 503, 520, 550, 719, 722, 751, 753, 764, 796, 802, 812, 821, 832, 842, 842], "highest_longitudinal_frequency_at_gamma_cm-1": 868, "frequencies_at_zone_boundary_cm-1": {"q = (1/2, 1/2, 0)": [67, 73, 80, 88, 113, 129, 133, 154, 157, 159, 163, 168, 181, 185, 199, 210, 213, 216, 230, 231, 238, 245, 259, 260, 279, 280, 290, 293, 304, 305, 313, 324, 346, 356, 360, 370, 390, 390, 396, 404, 431, 441, 448, 465, 493, 517, 522, 554, 720, 722, 755, 759, 785, 798, 802, 812, 828, 842, 843, 876], "q = (1, 0, 0)": [78, 93, 94, 95, 105, 134, 138, 145, 158, 162, 168, 175, 190, 195, 200, 208, 217, 222, 225, 229, 231, 233, 254, 261, 269, 275, 279, 301, 305, 323, 325, 330, 342, 345, 355, 366, 383, 387, 388, 410, 421, 438, 443, 475, 509, 512, 512, 558, 720, 722, 765, 766, 782, 785, 804, 807, 820, 838, 847, 888], "q = (0, 0, 1/2)": [93, 93, 111, 111, 120, 120, 131, 131, 161, 161, 177, 177, 186, 186, 196, 196, 216, 216, 232, 232, 246, 246, 253, 253, 277, 277, 292, 292, 303, 303, 324, 324, 341, 341, 357, 357, 382, 382, 411, 411, 441, 441, 478, 478, 502, 502, 535, 535, 745, 745, 762, 762, 801, 801, 802, 802, 831, 831, 838, 838], "q = (1/2, 1/2, 1/2)": [96, 103, 115, 122, 124, 132, 134, 151, 160, 172, 174, 175, 184, 188, 205, 206, 213, 216, 225, 232, 239, 243, 251, 257, 260, 275, 283, 292, 307, 311, 318, 327, 342, 350, 355, 360, 373, 381, 398, 406, 441, 449, 453, 475, 497, 517, 537, 538, 742, 747, 764, 766, 784, 788, 810, 816, 826, 833, 836, 846], "q = (1, 0, 1/2)": [111, 111, 127, 127, 145, 145, 152, 152, 167, 167, 171, 171, 179, 179, 193, 193, 214, 214, 225, 225, 247, 247, 258, 258, 267, 267, 285, 285, 309, 309, 317, 317, 347, 347, 365, 365, 383, 383, 395, 395, 429, 429, 467, 467, 501, 501, 544, 544, 746, 746, 758, 758, 787, 787, 821, 821, 824, 824, 845, 845]}, "dispersion_cm-1": {"(ζ, 0, 0)": {"ζ = 0": [0, 0, 0, 92, 103, 133, 146, 150, 152, 158, 159, 166, 172, 188, 191, 208, 211, 235, 239, 239, 253, 255, 259, 269, 271, 281, 283, 292, 299, 313, 319, 330, 340, 356, 365, 376, 385, 387, 396, 401, 421, 433, 448, 453, 494, 520, 527, 550, 720, 722, 751, 753, 796, 802, 812, 812, 832, 841, 842, 857], "ζ = 1/2*": [51, 61, 89, 109, 114, 121, 124, 140, 157, 160, 170, 173, 179, 180, 193, 208, 217, 221, 230, 238, 252, 258, 260, 261, 263, 274, 288, 293, 300, 309, 328, 331, 342, 354, 360, 378, 378, 386, 389, 409, 428, 432, 434, 469, 501, 518, 521, 553, 720, 722, 756, 759, 792, 795, 811, 811, 816, 840, 844, 877], "ζ = 1": [78, 93, 94, 95, 105, 134, 138, 145, 158, 162, 168, 175, 190, 195, 200, 208, 217, 222, 225, 229, 231, 233, 254, 261, 269, 275, 279, 301, 305, 323, 325, 330, 342, 345, 355, 366, 383, 387, 388, 410, 421, 438, 443, 475, 509, 512, 512, 558, 720, 722, 765, 766, 782, 785, 804, 807, 820, 838, 847, 888]}, "(0, ζ, 0)": {"ζ = 0": [0, 0, 0, 92, 103, 127, 146, 149, 150, 159, 159, 166, 172, 191, 199, 207, 211, 230, 237, 239, 241, 253, 260, 261, 269, 281, 289, 292, 299, 306, 313, 325, 340, 347, 365, 380, 387, 395, 396, 421, 433, 442, 453, 470, 503, 508, 520, 550, 719, 722, 751, 764, 766, 796, 802, 821, 832, 841, 842, 868], "ζ = 1/2*": [57, 72, 87, 103, 104, 123, 130, 136, 151, 164, 165, 175, 178, 194, 201, 212, 214, 224, 232, 232, 234, 237, 248, 270, 277, 278, 281, 294, 307, 308, 317, 322, 342, 351, 363, 370, 383, 391, 394, 411, 438, 441, 448, 467, 503, 510, 520, 556, 720, 721, 756, 767, 769, 799, 799, 815, 823, 840, 846, 879], "ζ = 1": [78, 93, 94, 95, 105, 134, 138, 145, 158, 162, 168, 175, 190, 195, 200, 208, 217, 222, 225, 229, 231, 233, 254, 261, 269, 275, 279, 301, 305, 323, 325, 330, 342, 345, 355, 366, 383, 387, 388, 410, 421, 438, 443, 475, 509, 512, 512, 558, 720, 722, 765, 766, 782, 785, 804, 807, 820, 838, 847, 888]}, "(0, 0, ζ)": {"ζ = 0": [0, 0, 0, 92, 103, 127, 146, 149, 150, 158, 159, 166, 172, 188, 191, 211, 211, 233, 237, 239, 239, 253, 259, 261, 269, 281, 283, 292, 299, 308, 313, 319, 340, 365, 376, 376, 382, 396, 401, 421, 433, 448, 453, 477, 494, 504, 520, 550, 722, 751, 752, 753, 796, 798, 802, 812, 832, 836, 841, 842], "ζ = 1/4*": [52, 53, 98, 109, 125, 130, 138, 142, 150, 157, 163, 164, 173, 178, 191, 204, 206, 224, 236, 238, 247, 255, 258, 268, 270, 277, 290, 297, 301, 303, 305, 331, 342, 347, 358, 373, 376, 399, 409, 410, 436, 443, 467, 479, 499, 502, 526, 545, 734, 747, 753, 760, 797, 800, 802, 809, 830, 836, 838, 841], "ζ = 1/2": [93, 93, 111, 111, 120, 120, 131, 131, 161, 161, 177, 177, 186, 186, 196, 196, 216, 216, 232, 232, 246, 246, 253, 253, 277, 277, 292, 292, 303, 303, 324, 324, 341, 341, 357, 357, 382, 382, 411, 411, 441, 441, 478, 478, 502, 502, 535, 535, 745, 745, 762, 762, 801, 801, 802, 802, 831, 831, 838, 838]}}, "density_of_states": {"bin_width_cm-1": 50, "percent_of_modes": [0, 3, 9, 12, 11, 10, 9, 9, 6, 4, 5, 1, 0, 0, 3, 7, 9, 1]}, "mean_frequency_cm-1": 384, "mean_frequency_by_element_cm-1": {"Ca": 212, "Ni": 217, "Ge": 298, "O": 469}, "debye_temperature_of_the_mean_frequency_K": 737, "widest_gap_cm-1": 161, "branch_groups": [{"branches": 44, "range_cm-1": [0, 483], "kinetic_energy_percent": {"O": 51, "Ge": 22, "Ca": 14, "Ni": 14}}, {"branches": 4, "range_cm-1": [493, 558], "kinetic_energy_percent": {"O": 77, "Ge": 21}}, {"branches": 12, "range_cm-1": [719, 888], "kinetic_energy_percent": {"O": 88, "Ge": 12}}], "zero_point_energy_meV_per_atom": 71.4, "vibrational_free_energy_meV_per_atom": {"50 K": 71, "100 K": 70, "200 K": 62, "298 K": 46, "600 K": -36, "1000 K": -200}, "vibrational_entropy_J_per_K_mol_atoms": {"50 K": 0.9, "100 K": 4.0, "200 K": 11.7, "298 K": 18.4, "600 K": 33.0, "1000 K": 45.1}, "isochoric_heat_capacity_J_per_K_mol_atoms": {"50 K": 2.3, "100 K": 7.5, "200 K": 14.7, "298 K": 18.5, "600 K": 22.8, "1000 K": 24.1}, "isochoric_specific_heat_at_298_K_J_per_g_K": 0.544, "mean_on_site_force_constant_N_per_m": {"Ca": 123, "Ni": 188, "Ge": 580, "O": 259}, "rms_displacement_along_one_axis_at_298_K_Å": {"Ca": 0.083, "Ni": 0.07, "Ge": 0.066, "O": 0.084}, "rms_displacement_along_one_axis_at_0_K_Å": {"Ca": 0.048, "Ni": 0.04, "Ge": 0.035, "O": 0.056}, "rms_displacement_by_axis_at_298_K_Å": {"Ca": {"a": 0.091, "b": 0.079, "c": 0.082}, "Ni": {"a": 0.07, "b": 0.072, "c": 0.068}, "Ge": {"a": 0.062, "b": 0.069, "c": 0.067}, "O": {"a": 0.082, "b": 0.088, "c": 0.083}}}, "structure": {"cell": {"a": 10.123, "b": 8.917, "c": 5.414, "beta": 105.36}, "sites": [["Ca", "4e", 0, 0.1973, 0.25], ["Ni", "4e", 0, 0.5877, 0.25], ["Ge", "8f", 0.2152, 0.0987, 0.7763], ["O", "8f", 0.108, 0.4098, 0.1328], ["O", "8f", 0.1371, 0.2645, 0.6587], ["O", "8f", 0.1402, 0.0299, 0.0183]], "relaxed_in": "r²SCAN+U (U = 2.4 eV on Ni)", "starting_structure": "a calculated one from the Materials Project"}, "ground_state": {"method": "r²SCAN+U", "program": "dft", "energy_above_hull_meV_per_atom": 6, "magnetic_order": "antiferromagnetic"}, "notes_on_the_results": {"notes": ["The zone's boundary is listed only where a wave doubles the cell. The softest mode there has 52% of its kinetic energy on Ge, 23% on O, 14% on Ni and 12% on Ca.", "The forces are those of its calculated antiferromagnetic order at 0 K."]}, "run_times": {"this_property": ["r²SCAN+U single point, 139 runs (spin-polarised): from 24 s (40 atoms, 48 k-points) to 97 s (80 atoms, 24 k-points) on 16 vCPUs (AMD EPYC), summing to 2.4 h.", "PBEsol+U single point, 2 runs (40 atoms, spin-polarised): 17 s (24 k-points) and 61 s (84 k-points) on 4 vCPUs.", "PBEsol+U relaxation (40 atoms, 24 k-points, spin-polarised, 6 steps): 43 s on 4 vCPUs (AMD EPYC 9R45).", "PBEsol+U single point with band energies, 2 runs (40 atoms, 84 k-points, spin-polarised): 2.4 min (bands at 58 k-points) and 3.5 min (bands at 15 k-points) on 4 vCPUs (Intel Xeon).", "PBEsol+U DFPT permittivity and Born charges with their ground state (40 atoms, 45 k-points, further k-points of its own for the field's response, spin-polarised): 85 s on 16 vCPUs (AMD EPYC).", "phonopy, phonon spectrum and thermal properties from given force constants (20 atoms): 14 s on 4 vCPUs (Intel Xeon).", "phonopy, phonon density of states from given force constants (20 atoms): 5 s on 4 vCPUs (Intel Xeon).", "phonopy, phonon dispersion from given force constants (20 atoms): 2 s on 4 vCPUs (Intel Xeon).", "Together these used 39 vCPU-hours."]}}